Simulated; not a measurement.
{"formula": "Cu2GeSe3", "space_group": "Cc", "property": "point defect", "of": {"defect": "N on Se's site", "site": ["Se", "4a", 0.3798, 0.0847, 0.1314]}, "method": {"name": "HSE06 supercell at one k-point, with the atoms held where r²SCAN left them after a search in PBEsol, and corrected for its size", "program": "VASP 6.6.1, with our DFT code for the band gap and the permittivities, our DFT code for the step to the valence-band top, and pydefect 0.10.1 for the correction", "known_error": "Only two deep acceptors' levels were checked, which were 0.06 and 0.13 eV deeper than measured; those tests had no host whose gap r²SCAN closes. Any check of this hybrid's levels against measurement, here or in the notes, used r²SCAN's step from the supercell's highest filled level to the valence-band top. None was repeated with the hybrid's own step, which is used here. That step is calculated in our DFT code, and is taken to be the same in VASP."}, "notes": ["Only the nearest neighbours are listed, so longer bonds may be left out.", "The remaining notes are on the crystal's structure and ground state.", "r²SCAN puts Cu's and Ag's filled d levels too high, so such a compound's gap is typically 0.6 to 1.1 eV too narrow, and can close."], "caution": "Some of these results are doubtful; see the notes after them.", "values": {"host_band_gap_eV": 0.46, "stable_charges": [0, -1], "further_charges_may_be_stable": true, "transition_levels": [{"charges": "0/-1", "above_valence_band_eV": null, "below_conduction_band_eV": null}]}, "structure": {"cell": {"a": 6.784, "b": 11.822, "c": 6.826, "beta": 109.16}, "sites": [["Cu", "4a", 0, 0.0842, 0], ["Cu", "4a", 0.0117, 0.2521, 0.5025], ["Ge", "4a", 0.0228, 0.4129, 0.0196], ["Se", "4a", 0.3798, 0.0847, 0.1314], ["Se", "4a", 0.3851, 0.2498, 0.6321], ["Se", "4a", 0.3931, 0.4151, 0.1281]], "relaxed_in": "r²SCAN", "starting_structure": "a measured one from the Crystallography Open Database"}, "ground_state": {"method": "r²SCAN", "program": "our DFT code", "energy_above_hull_meV_per_atom": 12, "magnetic_order": "none"}, "notes_on_the_results": {"notes": ["Charges from +1 to −1 were calculated, in a supercell of 48 atoms whose images lie 10.4 Å apart. There, at one mean-value k-point, away from Γ, VASP relaxed eight defect structures with PBEsol, and then, with r²SCAN, the best at each charge that the defect held. A relaxation stops, often at its first step in the second functional, once it is predicted to gain under 4 meV more in the first or 8 meV in the second, and that gain is counted. One that runs out of steps may have up to 50 meV left. The size correction (after Kumagai and Oba) uses a static permittivity of 14.4 to 19.3 by axis, from our DFT code's perturbation theory with r²SCAN. That functional gives this crystal a direct gap of only 0.12 eV, so the permittivity is a rough one, from a coarse k-mesh that avoids the points of high symmetry. Of three sites it is on the one that is lowest at a charge of −1, by 0.18 and 0.23 eV in PBEsol. Its other charges were started only there, and on another site its levels may differ.", "VASP then ran HSE06 on two of the defect's structures and on the perfect cell, with the atoms held. Those are the states that were stable in r²SCAN or might become so, and the hybrid hasn't tested any other charge. The valence-band top is the perfect cell's highest level, moved by HSE06's own step from its k-point to the true top, and the gap of 0.5 eV is HSE06's by our DFT code. The step from the perfect cell's highest filled level to the valence-band top is 0.09 eV, by two HSE06 runs in our DFT code on r²SCAN's structures: the perfect supercell at its one k-point, and the crystal's own cell on a k-mesh. Having only one k-point shifts that level, usually downwards through the exact exchange, and counting the step from it cancels that error.", "As the Fermi level rises through the gap, the defect's charge goes from 0 to −1. (0/−1) isn't settled: at a charge of 0, no state was found that holds its hole, but with a calculated band mass of 20 free-electron masses that would be bound too tightly for a hydrogen-like model. It isn't known whether the defect can turn positive.", "Counting from the valence-band top, the study from r²SCAN's energies, in the same gap, has (0/−1) not settled.", "At a charge of −1, it has 2 Ge at 1.94 Å and 2 Cu at 2.01 Å, where Se had 2 Cu at 2.42 Å and 2 Ge at 2.48 to 2.51 Å, and lies 0.3 Å off the site.", "In HSE06 some of the charge is in a band at a charge of 0, so that state is left out.", "At a charge of −1, HSE06 leaves a force of 0.7 eV/Å, net of any in the perfect cell, on an atom, so that state might gain up to some tenths of an eV by relaxing.", "These further numbers aren't settled. A state at a charge of 0 isn't counted, since some of the charge is in a band. If it is counted, then by HSE06's own states, at 0 and −1, (0/−1) lies 0.02 eV inside the valence band. The energy of so spread a hole depends on the cell. At its one k-point, the perfect crystal's highest filled level lies 0.09 eV below the valence-band top, and the hole gains up to 0.13 eV by exchange with itself."]}, "run_times": {"this_property": ["Our DFT code, r²SCAN single point (12 atoms, 36 k-points): 11 s on 4 vCPUs (Intel Xeon 6975P-C).", "Our DFT code, HSE06 single point with band energies, 2 runs (12 atoms, 4×4×4 k-mesh): 3.0 min (bands at 4 k-points) and 3.8 min (bands at 5 k-points) on 16 vCPUs (AMD EPYC).", "Our DFT code, HSE06 single point (12 atoms, 4×4×4 k-mesh): 2.2 min on 16 vCPUs (AMD EPYC).", "Our DFT code, r²SCAN single point with band energies (12 atoms, 80 k-points, bands at 4 k-points): 23 s on 4 vCPUs (AMD EPYC).", "Our DFT code, r²SCAN DFPT permittivity and Born charges with their ground state (12 atoms, 36 k-points): 4.6 min on 16 vCPUs (AMD EPYC).", "Our DFT code, r²SCAN DFPT Γ-point phonons with their ground state (12 atoms, 36 k-points): 34 min on 16 vCPUs (AMD EPYC).", "pydefect, finite-size charge corrections, 8 runs: 2 to 3 s each on 4 vCPUs, summing to 22 s.", "Our DFT code, HSE06 single point of the perfect supercell for the step to the valence-band top (48 atoms, 1 k-point): 20 s on 16 vCPUs (Intel Xeon).", "Our DFT code, HSE06 single point with band edges for the step to the valence-band top (12 atoms, 100 k-points): 35 s on 16 vCPUs (Intel Xeon).", "Its runs, timed or not, include those on the perfect crystal, and the semilocal search for the defect's structures."]}}